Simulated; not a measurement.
{"formula": "Sr2BeReN4", "space_group": "P2_1/m", "property": "band gap", "method": {"name": "HSE06, without phonons or spin–orbit coupling, but for the values that name the coupling", "program": "dft", "known_error": "In our tests HSE06 closed several narrow gaps, of up to 0.3 eV, and an optical one of 0.75 eV. A zero can also be false where the real crystal has a lower symmetry."}, "notes": ["The calculation keeps the crystal's symmetry, so it could miss a gap that needs orbitals or charges to order, or atoms to pair."], "structure": {"cell": {"a": 6.2, "b": 5.672, "c": 7.22, "beta": 112.74}, "sites": [["Sr", "2e", 0.1618, 0.25, 0.4137], ["Sr", "2e", 0.26, 0.25, 0.9423], ["Be", "2e", 0.6386, 0.25, 0.3825], ["Re", "2e", 0.6916, 0.25, 0.7787], ["N", "2e", 0.8675, 0.25, 0.6077], ["N", "2e", 0.8844, 0.25, 0.0371], ["N", "4f", 0.5048, 0.5133, 0.7214]], "relaxed_in": "r²SCAN", "starting_structure": "a guess, made by putting other elements into another crystal's structure, and relaxing or resizing it with learned potentials"}, "values": {"band_gap_eV": 0.0, "band_gap_with_spin_orbit_eV": 0.0}, "ground_state": {"method": "r²SCAN", "program": "dft", "energy_above_hull_meV_per_atom": 4, "band_gap_eV": 0.0, "band_gap_with_spin_orbit_eV": 0.0, "magnetic_order": "none"}, "notes_on_the_results": {"notes": ["The valence and conduction bands overlap, by at least 0.39 eV.", "When HSE06 is made self-consistent with spin–orbit coupling, any gap is still under 0.05 eV."]}, "run_times": {"this_property": ["HSE06 single point with band energies (16 atoms, 80 k-points, bands at 11 k-points): 17 s on 16 vCPUs (AMD EPYC).", "HSE06 single point (16 atoms, 80 k-points): 14 s on 16 vCPUs (AMD EPYC).", "HSE06+SOC single point with band energies (16 atoms, 80 k-points, bands at 4 k-points): 3.2 min on 32 vCPUs (Intel Xeon).", "Together these used 1.9 vCPU-hours."]}}